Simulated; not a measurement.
{"formula": "Mg8NiSn2", "space_group": "Immm", "property": "orbital make-up of the electronic states", "method": {"name": "r²SCAN, with Löwdin's projections of the states", "program": "our DFT code", "known_error": "In our tests on 61 crystals, our DFT code and VASP agreed within 0.05 eV on a centre and 1 point on a share nine times in ten, but another choice of orbitals often changes a share by 10 to 60% of itself, and typically moves a centre by 0.1 eV, or by 0.3 for an early metal's d and 0.7 for a metal's p."}, "notes": ["Our DFT code projects the states on free atoms' orbitals, made orthogonal by Löwdin's method, and our own script averages over energy, so counts and shares are approximate.", "A shell's centre is the mean energy of the middle 80% of its filled states, over all its element's atoms, and its marks are the means around their 10% and 90% points. Its count includes its share of the bonds, so a formally empty shell has one too.", "Energies are from the Fermi level, and states are counted down to −12 eV, or −17 for Sn 5s and Sn 5p. A shell may have gaps between its marks, so its centre is a mean and needn't be a level. Weight in a distant band can pull a mark far out, and the centre too.", "Densities of states are of both spins, and are converged to about 5%, except beside narrow peaks and in dips. Those at the Fermi level are averaged over about 0.1 eV, so beside a steep edge they take in its tail.", "These states are calculated without spin–orbit coupling, which would split Sn 5p."], "caution": "Some of these results are doubtful; see the notes after them.", "structure": {"cell": {"a": 4.852, "b": 6.641, "c": 14.406}, "sites": [["Mg", "4g", 0, 0.2238, 0], ["Mg", "4i", 0, 0, 0.1833], ["Mg", "8l", 0, 0.2477, 0.3711], ["Ni", "2b", 0, 0.5, 0.5], ["Sn", "4j", 0.5, 0, 0.3204]], "relaxed_in": "r²SCAN", "starting_structure": "a calculated one from the Alexandria database"}, "values": {"filled_shells": {"Ni 3d": {"electrons_per_atom": 9.1, "centre_eV": -1.68, "lower_mark_eV": -2.2, "upper_mark_eV": -1.2}, "Sn 5s": {"electrons_per_atom": 1.8, "centre_eV": -7.69, "lower_mark_eV": -9.1, "upper_mark_eV": -3.2}, "Sn 5p": {"electrons_per_atom": 4.4, "centre_eV": -2.85, "lower_mark_eV": -5.1, "upper_mark_eV": -0.8}}, "states_at_the_fermi_level_per_eV_per_atom": 0.31, "mean_states_per_eV_per_atom_in_ranges_from_the_fermi_level": {"−1.5 to 0 eV": 0.47, "−0.3 to 0 eV": 0.33, "0 to 0.3 eV": 0.28, "0 to 1.5 eV": 0.33}, "shares_at_the_fermi_level_percent": {"Sn 5p": 26, "Ni 3d": 10, "Sn 5s": 2, "the rest": 62}, "states_at_the_fermi_level_per_eV_per_atom_of_its_element": {"Ni 3d": 0.34, "Sn 5s": 0.035, "Sn 5p": 0.44}}, "ground_state": {"method": "r²SCAN", "program": "our DFT code", "energy_above_hull_meV_per_atom": 71, "magnetic_order": "none"}, "notes_on_the_results": {"notes": ["Within 1.5 eV of the Fermi level the density of states, per eV and atom and averaged over about 0.1 eV, is highest (1.29) at the lower end of that range. Within 1.5 eV of the Fermi level it is lowest (0.23) at +0.35 eV.", "The rest of the states lies in shells that aren't named, such as most elements' outer s, or in no orbital, as between the atoms. At the Fermi level it is so large that the named shells are a poor description. Most metals' empty p shells aren't projected on, so their neighbours' counts and shares take in part of that weight.", "The remaining notes are on the crystal's structure and ground state.", "The crystal's relaxation began in space group C2/m with 11 atoms in the primitive cell, and ended within 0.03 Å of the higher symmetry of space group Immm."]}, "run_times": {"this_property": ["Our DFT code, r²SCAN single point with density of states (11 atoms, 384 k-points, 2,156-point k-mesh for the density of states): 59 s on 16 vCPUs (AMD EPYC)."]}}